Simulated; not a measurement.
{"step": "CO2* → CO* + O*", "face": "Ni₂Al₃(10-11)", "about": "Part of a network of reactions for the thermal atomic layer deposition of Ni2Al3 on itself. The slab was cut from the crystal at rev-vdW-DF2's lattice (a = 4.023, c = 4.895 Å), and is 8.5 Å thick, with its lowest 56% of atoms held and Al outermost. In rev-vdW-DF2 it had the lowest surface energy of 27 endings of 9 low-index faces that aren't polar, each in its smallest cell, at chemical potentials midway between those of the film's equilibria with its two neighbouring solids. In rev-vdW-DF2's tests of this slab with Cl, CO and an adatom, a finer k-mesh than the energies' moved an energy of adsorption by up to 0.01 eV (0.9%), a wider cell (where the site was the same) by 0.01 eV (0.9%), and more held layers by 0.04 eV (2.9%), where the percentages are of those energies' mean size.", "method": "Plane-wave PAW DFT in our DFT code. rev-vdW-DF2 made the structures and vibrations, from starts that learned potentials proposed, and r²SCAN+rVV10, optB88-vdW and RPBE are single points on those structures. optB88-vdW is close kin to rev-vdW-DF2, so their agreement shows little, and RPBE has no dispersion, so it binds large fragments too weakly. A star marks what is adsorbed. Each fragment is alone in its cell on a clean face, where a film that grows is crowded and rough. Energies are electronic, with no zero-point energy unless they say so. The slab is Al60Ni30, with its lowest 50 atoms held, in a cell of 1.21 nm² by 25 Å, with a dipole correction. Its k-mesh is 2×2 shifted for structures and 3×3 for energies, which are extrapolated from a Gaussian smearing of 0.2 eV. Each energy had a search for lower electronic states. rev-vdW-DF2's also tested for a magnet, and the other methods have spin only where it found one. Wavenumbers are with the slab held still, so by the reduced mass the stretch of a bond to one of its atoms is too low, by up to about half where that atom is much the lighter. Reactants and products are each at their lowest found, and apart, from runs that aren't among those timed here. Free molecules and solids were relaxed in rev-vdW-DF2 too, in cells and meshes of their own, and each method has one cutoff for them and the slab. Atoms count as bonded within 1.22 times the sum of their covalent radii plus 0.1 Å, and hollows of different stacking aren't told apart.", "search": "The learned potential PET-MAD began 18 scans and 40 guesses with the bonds half made, and refined the lowest, which it also tried at 24 other places. Another learned potential climbed from 32 copies of the lowest tops. DFT tried 2 of the lowest paths, and a lower one may exist. Moves between sites and conformers are taken to be faster than the step. One calculator jumped between all these structures, which is the likely cause of any warning on its trajectory's energy.", "known_errors": ["Against 15 barriers of small molecules on Ru, Rh, Ir and NiAl, derived from measurements (three are those of functionals that match molecular beams, one of them RPBE), the mean absolute error was 0.41 eV (46% of the mean size) in rev-vdW-DF2, 0.50 (55%) in r²SCAN+rVV10, 0.35 (39%) in optB88-vdW and 0.16 (18%) in RPBE. On average rev-vdW-DF2 put the 7 from the gas 0.56 eV (77%) too low, the 5 splittings on the surface 0.29 eV (31%) too low and the 3 recombinations 0.28 eV (22%) too high. In rev-vdW-DF2, 29 differences between them of over 0.2 eV (0.87 on average) were 58% off, and 86% had the right sign. So rev-vdW-DF2 missed our pass mark (0.2 eV and 25%, with differences under 50% off and 85% right in sign). RPBE met it. Trends between faces are barely tested. No measured case had a halogen, a precursor or a large ligand, or was on Mo or a silicide.", "A random 162 steps were searched again on PET-MAD alone, about three times as hard and from another seed. In rev-vdW-DF2 its top was over 0.1 eV lower (about 14% of a typical barrier) in 24, and that much higher in 11. Only 10 of the lower ones were converged saddles that lead to the products, and those were at most 0.5 eV lower.", "As a test of the program alone, VASP made r²SCAN+rVV10 single points on the same structures for 1099 steps of smaller fragments without spin. Its barriers differed from our DFT code's by a mean 0.004 eV (0.6% of their mean size), and by at most 0.03."], "outcome": "The top is a saddle that was converged on DFT's forces, with a negative curvature along its mode. DFT relaxations from its two sides gave the structures before and after it. Those could stop at 0.05 eV/Å, so either may be a shelf and no true minimum.", "top_above_the_reactants_eV": {"rev-vdW-DF2": 0.67, "r²SCAN+rVV10": 0.69, "optB88-vdW": 0.67, "RPBE": 0.76, "range": "0.09 eV, 13% of their mean size (0.02 eV without RPBE)"}, "top_above_the_free_molecule_eV": {"rev-vdW-DF2": -1.21, "r²SCAN+rVV10": -1.37, "optB88-vdW": -1.33, "RPBE": -0.44, "range": "0.93 eV, 86% of their mean size (0.16 eV without RPBE)", "signs": "agree"}, "reaction_energy_eV": {"rev-vdW-DF2": -0.93, "r²SCAN+rVV10": -1.11, "optB88-vdW": -1.02, "RPBE": -0.63, "range": "0.48 eV, 52% of their mean size (0.18 eV without RPBE)", "signs": "agree"}, "rates": {"about": "By transition-state theory, at kT/h over the highest in free energy of the top and the two sides, with no tunnelling, diffusion or count of equivalent paths. Where two fragments meet, a constant is per site, and is to be multiplied by both coverages. The adsorbate's atoms vibrate harmonically on a rigid slab, with imaginary modes and those under 50 cm⁻¹ raised to that, which understates the entropy of what is loosely bound.", "°C": [200, 300, 400], "forward": {"rev-vdW-DF2_zero_point_change_to_the_top_eV": -0.04, "rev-vdW-DF2_prefactor_over_the_top_at_300_°C_per_s": "7.8e+12", "log10_rate_constant_per_s": {"rev-vdW-DF2": [6.2, 7.4, 8.3], "r²SCAN+rVV10": [6.0, 7.2, 8.1], "optB88-vdW": [6.2, 7.4, 8.3], "RPBE": [5.2, 6.6, 7.6], "range": [1.0, 0.8, 0.7], "range_without_RPBE": [0.2, 0.2, 0.2]}}, "backward": {"rev-vdW-DF2_zero_point_change_to_the_top_eV": 0.02, "rev-vdW-DF2_prefactor_over_the_top_at_300_°C_per_s": "1.1e+13", "log10_rate_constant_per_s": {"rev-vdW-DF2": [-4.2, -1.1, 1.0], "r²SCAN+rVV10": [-6.3, -2.9, -0.5], "optB88-vdW": [-5.1, -1.9, 0.3], "RPBE": [-1.9, 0.7, 2.6], "range": [4.4, 3.6, 3.1], "range_without_RPBE": [2.1, 1.8, 1.5]}}, "from_the_gas": {"about": "Of an ideal gas that is trapped at every collision, and then either leaves or takes this step, on 15 sites a nm².", "collisions_per_site_and_s_at_10_Pa": [12000.0, 11000.0, 10000.0], "log10_chance_per_collision": {"rev-vdW-DF2": [0.0, 0.0, 0.0], "r²SCAN+rVV10": [0.0, 0.0, 0.0], "optB88-vdW": [0.0, 0.0, 0.0], "RPBE": [0.0, -0.2, -0.4], "range": [0.0, 0.2, 0.4], "range_without_RPBE": [0.0, 0.0, 0.0]}}}, "in_rev-vdW-DF2": {"apart": {"CO2*": "O to 1 Al (×2); C to 3 Al", "CO*": "C to 4 Al; O to 2 Al", "O*": "O to 3 Al"}, "along_the_path": {"before": {"eV_against_the_top_on_the_structures_mesh": -0.27, "parting_C2–O3_Å": 1.41, "bonded": "O to 1 Al; C to 2 Al; O to 2 Al"}, "top": {"eV_against_the_top_on_the_structures_mesh": 0.0, "parting_C2–O3_Å": 1.49, "bonded": "C to 2 Al; O to 2 Al"}, "after": {"eV_against_the_top_on_the_structures_mesh": -0.9, "parting_C2–O3_Å": 2.92, "bonded": "C to 1 Al; O to 3 Al"}}, "at_the_top": {"bonds_to_the_slab_Å": {"C2–Al(s)": [2.03, 2.5], "O3–Al(s)": [1.89, 1.91]}, "own_bonds_Å": {"O1–C2": 1.22, "C2–O3": 1.49}, "bader_charge_e": -1.99, "bader_charges_e": {"O1": -1.15, "C2": 0.56, "O3": -1.4}, "work_function_eV": {"clean": 3.87, "with_it": 4.21}, "largest_move_of_a_slab_atom_Å": 0.21, "wavenumbers_cm-1": "103i 190 229 299 314 430 492 739 1564", "structure_Å": "O1 0.00 0.00 2.35; C2 0.58 -0.62 1.48; O3 1.98 -0.21 1.17; Al(s) -0.80 0.76 -0.09; Al(s) 0.05 -1.97 0.05; Al(s) 2.93 -1.37 0.01; Al(s) 2.10 1.29 0.02"}}, "notes": ["No barrier was sought between the gas and its adsorbed state."], "run_times": ["a search for a fragment's poses with the learned potential PET-MAD (93 atoms): 644 s on 16 vCPUs (AMD EPYC).", "a search for a step's saddles with the learned potential PET-MAD (93 atoms): 1,899 s on 16 vCPUs (Intel Xeon).", "rev-vdW-DF2 search for a saddle and its ends in our DFT code, with the learned potential PET-MAD choosing the steps (93 atoms): 921 s on 16 vCPUs (AMD EPYC).", "rev-vdW-DF2 relaxation of a slab in our DFT code (90 atoms): 31 s on 16 vCPUs (AMD EPYC).", "rev-vdW-DF2 single point on a slab in our DFT code, with a search for lower electronic states, 3 runs (90 to 93 atoms): 43 to 650 s each on 16 vCPUs (AMD EPYC, Intel Xeon).", "r²SCAN+rVV10 single point on a slab in our DFT code, with a search for lower electronic states, 2 runs (90 to 93 atoms): 135 to 309 s each on 16 vCPUs (AMD EPYC, Intel Xeon).", "optB88-vdW single point on a slab in our DFT code, with a search for lower electronic states, 2 runs (90 to 93 atoms): 32 to 50 s each on 16 vCPUs (AMD EPYC).", "RPBE single point on a slab in our DFT code, with a search for lower electronic states, 2 runs (90 to 93 atoms): 42 to 59 s each on 16 vCPUs (AMD EPYC).", "searches for saddles and their ends with a learned potential, and not DFT (93 atoms): 27 s on one shared H100.", "rev-vdW-DF2 force constants of an adsorbate by finite differences in our DFT code (93 atoms): 661 s on 16 vCPUs (Intel Xeon)."]}